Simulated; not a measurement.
{"formula": "SmPd2Al3", "space_group": "P6/mmm", "property": "relaxed structure and ground state", "method": {"name": "optB86b-vdW", "program": "VASP 6.6.1", "in_general": "The crystal is relaxed with density functional theory in VASP, a plane-wave PAW code, using optB86b-vdW, a nonlocal van der Waals functional, with spin. DFT starts from a learned potential's guess (PET-MAD or PET-OMat) where that lies near the starting structure, and from the starting structure too where the guess goes far. A few collinear magnetic orders are tried wherever a moment survives, and the relaxation keeps the starting symmetry unless such an order lowers it. All this is at 0 K, for perfectly ordered crystals, without zero-point energy, spin–orbit coupling or a Hubbard U. VASP gives the energies, forces and stresses, and our own optimiser moves the atoms and the cell, with the stress corrected for the finite cutoff.", "caveats": ["Holding 4f in the core can leave false steps in formation energy against La and Lu, which keep it in the valence. We haven't measured them in optB86b-vdW. A frozen 4f shell overstates the lanthanides' contraction. In our r²SCAN tests against measured cells, insulators' volumes were typically 2% too large with Pr or Nd and 1 to 2% too small with Dy to Tm, against 0.5% too large with Y, La or Lu.", "Our PAW files hold the 4f electrons of Sm in the core, as those of a trivalent ion, so its 4f moments and levels are left out unless a method treats that shell by name."]}, "notes": ["Sm is calculated as trivalent, with its 4f electrons held in the core, so their moment and levels are left out.", "Holding 4f in the core can leave false steps in formation energy against La and Lu, which keep it in the valence. We haven't measured them in optB86b-vdW. A frozen 4f shell overstates the lanthanides' contraction. In our r²SCAN tests against measured cells, insulators' volumes were typically 2% too large with Pr or Nd and 1 to 2% too small with Dy to Tm, against 0.5% too large with Y, La or Lu."], "values": {"volume_Å3_per_atom": 17.79, "density_g_per_cm3": 6.91, "formation_energy_eV_per_atom": -0.854, "band_gap_eV": 0.0, "magnetic_order_without_4f_moments": "none"}, "structure": {"cell": {"a": 5.404, "c": 4.219}, "sites": [["Sm", "1a", 0, 0, 0], ["Pd", "2c", "1/3", "2/3", 0], ["Al", "3g", 0.5, 0, 0.5]], "relaxed_in": "optB86b-vdW", "starting_structure": "a measured one from the Crystallography Open Database", "before_relaxation": {"space_group": "P6/mmm", "cell": {"a": 5.413, "c": 4.2}, "sites": [["Sm", "1a", 0, 0, 0], ["Pd", "2c", "1/3", "2/3", 0], ["Al", "3g", 0.5, 0, 0.5]]}}, "measured": ["Measured at an unlisted temperature: a = 5.413 Å and c = 4.200 Å (Physik (Berlin) 186, 661, 1993; COD 1522065). The relaxed volume is 0.1% larger."], "notes_on_the_results": {"notes": ["Relaxed SmPd₂Al₃: space group P6/mmm, 6 atoms in the primitive cell, 17.79 Å³ per atom, 6.91 g/cm³", "Neighbours: Sm has 6 Pd at 3.12 Å and 12 Al at 3.43 Å. Pd has 6 Al at 2.62 Å, 3 Sm at 3.12 Å and 3 Pd at 3.12 Å. Al has 4 Pd at 2.62 Å, 4 Al at 2.70 Å and 4 Sm at 3.43 Å [icosahedron].", "Formation energy: −0.854 eV per atom, from rhombohedral Sm (space group R-3m), fcc Pd (space group Fm-3m, ferromagnetic in optB86b-vdW, unlike the real metal) and fcc Al (space group Fm-3m).", "Magnetism: no moments. No lower state came from starting with parallel spins. Sm's 4f moment is left out, since its 4f electrons are held in the core.", "Band gap (optB86b-vdW): none, so it is a metal. The density of states at the Fermi level, averaged over about 0.1 eV, is 0.44 per eV per atom."]}, "run_times": {"this_calculation": ["The learned potential PET-OMat, first guess at the structure, which DFT may not use (6 atoms): 8 s on 4 vCPUs (AMD EPYC).", "VASP, optB86b-vdW single point, 4 runs (6 atoms): from 20 s (288 k-points, light settings) to 47 s (288 k-points, spin-polarised, light settings) on 16 vCPUs (AMD EPYC), summing to 2.4 min.", "The learned potential PET-OMat, finite-difference Hessian to precondition DFT's relaxation, 2 runs (6 atoms): 9 to 10 s each on 4 vCPUs (AMD EPYC).", "VASP, optB86b-vdW relaxation, 2 runs (6 atoms, 3 steps): 85 s (640 k-points) and 93 s (252 k-points) on 16 vCPUs.", "VASP, optB86b-vdW single point with band energies (6 atoms, 640 k-points, bands at 116 k-points): 67 s on 16 vCPUs (AMD EPYC).", "Together these used 1.8 vCPU-hours."]}}